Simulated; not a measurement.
{"formula": "Zn2CoO4", "space_group": "P4_122", "property": "a calculation that gave no result", "of": {"calculation": "magnetocrystalline anisotropy", "settings": {"functional": "r2SCAN", "self-consistent": false}}, "method": {"name": "magnetocrystalline anisotropy, for the crystal as relaxed in r²SCAN+U (U = 2.3 eV on Co)", "program": "dft"}, "notes": ["The remaining notes are on the crystal's structure and ground state.", "In our tests on oxides, the gap in r²SCAN with a U missed measured ones by 0.5 eV on average, and was about as often too wide as too narrow.", "r²SCAN+U can choose the wrong magnetic order, or give one to a crystal that really has none."], "structure": {"cell": {"a": 5.862, "c": 8.211}, "sites": [["Zn", "4a", 0, 0.25, 0], ["Zn", "4c", 0.2505, 0.2505, 0.375], ["Co", "4b", 0.5, 0.2574, 0], ["O", "8d", 0.033, 0.2735, 0.7498], ["O", "8d", 0.2718, 0.4824, 0.9813]], "relaxed_in": "r²SCAN+U (U = 2.3 eV on Co)", "starting_structure": "a calculated one from the Alexandria database"}, "ground_state": {"method": "r²SCAN+U", "program": "dft", "energy_above_hull_meV_per_atom": 79, "magnetic_order": "antiferromagnetic"}, "notes_on_the_results": {"notes": ["The anisotropy is not settled, since the spins' response to spin–orbit coupling comes out unstable. An unstable response may be the method's fault, or the calculated collinear order may be no minimum."]}, "run_times": {"this_calculation": ["r²SCAN single point with force-theorem magnetic anisotropy, stopped by an error, 3 runs (28 atoms, 32 k-points, spin-polarised): 83 s to 3.0 min each on 16 vCPUs (AMD EPYC), summing to 6.0 min."]}}